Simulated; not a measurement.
{"formula": "C8H11FeO5", "space_group": "P2_1/m", "property": "electric field gradients and quadrupole couplings", "method": {"name": "r²SCAN+rVV10", "program": "dft", "known_error": "In our tests on 74 crystals, none a known magnet or with a U, 83 quadrupole couplings lay typically 10% from the measured ones, but small ones can be far off, and in four salts with nearly degenerate d orbitals Fe's Mössbauer splittings were mostly 1.6 to 3 times too large."}, "notes": ["The gradients are for atoms at rest. Vzz is the tensor's principal value of largest size. A coupling is the size of eQVzz/h, for the isotope's tabulated quadrupole moment Q (Stone, IAEA, INDC(NDS)-0833, 2021). A site's number counts its element's sites in the structure's order.", "The gradients are those of the magnetic state, whose order, uneven filling of the orbitals or slight distortion can give a site a gradient or an asymmetry that the structure's symmetry forbids. Where it makes a site's atoms differ, the largest is given. An NQR line leaves out the hyperfine field of that order, which would split it.", "Our tests had no ²H. Where water or a CH₃, NH₃ or NH₄ group turns, a measured coupling is an average, and can be far smaller.", "The remaining notes are on the crystal's structure and ground state.", "Without a U, the gap in r²SCAN+rVV10 of a compound with moments on an open d shell can be several times too narrow.", "r²SCAN+rVV10 can choose the wrong magnetic order, or give one to a crystal that really has none."], "caution": "Some of these results are doubtful; see the notes after them.", "structure": {"cell": {"a": 7.713, "b": 6.885, "c": 8.499, "beta": 107.2}, "sites": [["Fe", "2a", 0, 0, 0], ["H", "2e", 0.1698, 0.25, 0.1923], ["H", "2e", 0.4381, 0.25, 0.0583], ["H", "2e", 0.5813, 0.25, 0.5515], ["H", "4f", 0.1499, 0.5622, 0.6033], ["H", "4f", 0.2853, 0.0625, 0.503], ["H", "4f", 0.4283, 0.0619, 0.8083], ["H", "4f", 0.4345, 0.0585, 0.2928], ["C", "2e", 0.5629, 0.25, 0.1626], ["C", "2e", 0.713, 0.25, 0.5246], ["C", "2e", 0.7165, 0.25, 0.0845], ["C", "2e", 0.8484, 0.25, 0.6953], ["C", "4f", 0.28, 0.5672, 0.5755], ["C", "4f", 0.436, 0.5665, 0.7355], ["O", "2e", 0.1169, 0.25, 0.0742], ["O", "4f", 0.1024, 0.5877, 0.2371], ["O", "4f", 0.227, 0.5873, 0.9485]], "relaxed_in": "r²SCAN+rVV10", "starting_structure": "a measured one from the Crystallography Open Database"}, "values": {"sites": {"Fe": {"Vzz_1e21_V_per_m2": -4.65, "asymmetry": 0.81}, "H1": {"Vzz_1e21_V_per_m2": 4.39, "asymmetry": 0.04, "isotope": "2H", "quadrupole_coupling_size_MHz": 0.303, "highest_NQR_line_MHz": 0.231}, "H2": {"Vzz_1e21_V_per_m2": 2.59, "asymmetry": 0.02, "isotope": "2H", "quadrupole_coupling_size_MHz": 0.179, "highest_NQR_line_MHz": 0.135}, "H3": {"Vzz_1e21_V_per_m2": 2.58, "asymmetry": 0.02, "isotope": "2H", "quadrupole_coupling_size_MHz": 0.178, "highest_NQR_line_MHz": 0.135}, "H4": {"Vzz_1e21_V_per_m2": 2.67, "asymmetry": 0.01, "isotope": "2H", "quadrupole_coupling_size_MHz": 0.185, "highest_NQR_line_MHz": 0.139}, "H5": {"Vzz_1e21_V_per_m2": 2.8, "asymmetry": 0.01, "isotope": "2H", "quadrupole_coupling_size_MHz": 0.193, "highest_NQR_line_MHz": 0.146}, "H6": {"Vzz_1e21_V_per_m2": 2.8, "asymmetry": 0.03, "isotope": "2H", "quadrupole_coupling_size_MHz": 0.194, "highest_NQR_line_MHz": 0.147}, "H7": {"Vzz_1e21_V_per_m2": 2.72, "asymmetry": 0.03, "isotope": "2H", "quadrupole_coupling_size_MHz": 0.188, "highest_NQR_line_MHz": 0.142}, "C1": {"Vzz_1e21_V_per_m2": 0.94, "asymmetry": 0.5}, "C2": {"Vzz_1e21_V_per_m2": 0.63, "asymmetry": 0.89}, "C3": {"Vzz_1e21_V_per_m2": 4.18, "asymmetry": 0.6}, "C4": {"Vzz_1e21_V_per_m2": 4.15, "asymmetry": 0.59}, "C5": {"Vzz_1e21_V_per_m2": 0.64, "asymmetry": 0.72}, "C6": {"Vzz_1e21_V_per_m2": -0.73, "asymmetry": 0.61}, "O1": {"Vzz_1e21_V_per_m2": 11.7, "asymmetry": 0.56, "Vzz_axis": "towards a neighbouring H", "isotope": "17O", "quadrupole_coupling_size_MHz": 7.21, "highest_NQR_line_MHz": 2.05}, "O2": {"Vzz_1e21_V_per_m2": -11.4, "asymmetry": 0.82, "Vzz_axis": "at 84° to its shortest bond (to C)", "isotope": "17O", "quadrupole_coupling_size_MHz": 7.08, "highest_NQR_line_MHz": 1.93}, "O3": {"Vzz_1e21_V_per_m2": -11.8, "asymmetry": 0.77, "Vzz_axis": "at 83° to its shortest bond (to C)", "isotope": "17O", "quadrupole_coupling_size_MHz": 7.29, "highest_NQR_line_MHz": 2.0}}}, "ground_state": {"method": "r²SCAN+rVV10", "program": "dft", "energy_above_hull_meV_per_atom": 104, "magnetic_order": "antiferromagnetic"}, "notes_on_the_results": {"notes": ["By Löwdin's projections, O1's p orbital along the axis of Vzz holds 1.52 electrons, and the two across it 1.81 each on average; O2's p orbital along the axis of Vzz holds 1.81 electrons, and the two across it 1.53 each on average; O3's p orbital along the axis of Vzz holds 1.81 electrons, and the two across it 1.53 each on average. These counts move charge from anions to cations, so they compare only between sites with like neighbours, and to about 0.03 electron. In our tests such counts followed large changes of a gradient, but not always those of about 10%.", "Where the asymmetry is near 1, Vzz's sign and axis say little."]}, "run_times": {"this_property": ["r²SCAN+rVV10 single point with electric field gradients (50 atoms, 96 k-points, spin-polarised): 73 s on 16 vCPUs (AMD EPYC).", "r²SCAN+rVV10 single point (50 atoms, 96 k-points, spin-polarised): 63 s on 16 vCPUs (AMD EPYC).", "Together these used 36 vCPU-minutes."]}}